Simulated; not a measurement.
{"material": "Hf0.5Zr0.5O2 with Ga on 12.5% of the cation sites and compensating vacancies on 3.12% of the O sites, as a (111) film at +2% biaxial strain", "wanted": "its permittivity, stiffness and piezoelectric constants", "series": ["Hf0.5Zr0.5O2 with 2n Ga on cation sites and n anion vacancies, in a cell of 32 formula units, as a (111) film at +2% strain: the number n changes", "Hf0.5Zr0.5O2 with 4 X on cation sites and 2 anion vacancies, in a cell of 32 formula units, as a (111) film at +2% strain: the element X changes", "Hf0.5Zr0.5O2 with 4 Ga on cation sites and 2 anion vacancies, in a cell of 32 formula units, as a (111) film: the strain changes", "Fluorite oxides with 4 Ga on cation sites and 2 anion vacancies, in a cell of 32 formula units, as a (111) film at +2% strain: the host changes"], "method": "Plane-wave PAW DFT in our DFT code, at 0 K, in a neutral periodic cell of 32 formula units, Hf14Zr14Ga4O62, with a smooth cutoff centred at 570 eV (510 in HSE06). Structures were searched with the learned potential PET-MAD, and relaxed on the forces of r²SCAN+rVV10. The cations are in one fixed quasi-random arrangement. Vacancies and guest anions are on the lowest sites that a search of each stress-free phase found. The search for the tetragonal phase leans against forms in which Hf and Zr lose their eighth bond, so such a form can lie lower. The film is a bulk cell with no surfaces, whose plane is held at this strain from the same composition's stress-free polar phase (positive is tensile). It can stretch and shear out of that plane. The other phases are clamped to that plane, each in the lowest of the orientations that fit it best. One that wasn't found may last in an orientation that fits less well. Values in r²SCAN, PBEsol and LDA are each relaxed again in that functional, on its own lattice. Gaps are between the last filled and the first empty level on four k-points that include Γ, after a search for lower electronic states, and HSE06's are on the r²SCAN+rVV10 structures. Optical permittivities and Born charges are by perturbation theory, on k-points that our DFT code refines. The ions' harmonic response, the stiffness and the Berry phases are by finite differences on the k-point (¼, ¼, ¼).", "definitions": "Permittivities are relative and at fixed strain, stiffnesses are at fixed field, and piezoelectric constants are the proper ones. All are those of one domain, with no part from moving walls, hopping defects or a change of phase. Axes 1, 2 and 3 are x, y and z, which lie along or near each cell's a, b and c. In the polar phase a is the long axis, and c points along the polarisation as counted from the fluorite structure. The tetragonal phase has a cell like the fluorite's, and its fourfold axis is that of its largest shift, which is usually a. d33f is along the normal of the film, with the plane across it clamped. A mean is a third of the trace. Stiffnesses are the slopes of the stress in the strained state, and C13 is that of σ3. The effective polar frequency is that at which one vibration with all the Born charges' strength would give the ions' part of the permittivity. The shifts are means along axis 3, for a field or a strain along it, and linearity is tested only there. Coordinations are Hoppe's effective ones.", "known_errors": ["Mean errors of r²SCAN+rVV10 against measurements at room temperature, with marks that were set beforehand: monoclinic and polar fluorites' static permittivity, 17% on 4 values (mark 25%); bulk yttria-stabilised zirconia's static permittivity, 21% on 4 values (mark 20%) and 44% on 1 change with doping, which misses; doped tetragonal and cubic films' static permittivity, 41% on 6 values (mark 25%), which misses; yttria-stabilised zirconia's optical permittivity, 9% on 1 value (mark 10%).", "For HfO2 and its alloys alone, the sizes were off by these amounts: static permittivity −31 to +145% (8 values).", "For ZrO2 and its alloys alone, the sizes were off by these amounts: static permittivity −11 to +27% (6 values); optical permittivity +9% (1 value).", "Laboratories differ by up to about half on these permittivities. Stiffnesses, piezoelectric constants, strained films and uncompensated vacancies weren't checked against measurements.", "Against denser k-meshes, in one or two doped cells, the semilocal permittivities, stiffnesses and e33 moved by 0.2% at most, and the shears' e by under 2%, but the one k-point splits tetragonal HfO2's two equal principal values by up to 6%.", "In 16 polar cells VASP, along our DFT code's patterns of shifts, differed on average by 2.9% in the ions' part of ε33, 3.7% in e33 and 0.6% in C33.", "In 3 doped hafnias, the standard deviation between two or three quasi-random arrangements was 0 to 2% in the monoclinic phase's mean static permittivity, 1 to 5% in the polar one's, 18 to 39% in the tetragonal one's and 7 to 43% in e33.", "In 5 doped zirconias, the standard deviation between two or three quasi-random arrangements was 0 to 1% in the monoclinic phase's mean static permittivity, 1 to 10% in the polar one's, 2 to 7% in the tetragonal one's and 3 to 32% in e33."], "doubts": ["Some of these results are doubtful; see the notes after them."], "phases": {"polar orthorhombic (Pca2₁)": {"mean_static_permittivity": {"r²SCAN+rVV10": 28.8, "r²SCAN": 29.1, "PBEsol": 31.0, "LDA": 32.4}, "static_permittivity_normal_to_the_film": {"r²SCAN+rVV10": 29.3, "r²SCAN": 28.5, "PBEsol": 30.8, "LDA": 31.6}, "static_permittivity_11_22_33": {"r²SCAN+rVV10": [20.1, 29.4, 36.8], "r²SCAN": [20.5, 30.3, 36.5], "PBEsol": [21.7, 31.6, 39.7], "LDA": [21.2, 30.1, 45.8]}, "mean_optical_permittivity": {"r²SCAN+rVV10": 4.71, "r²SCAN": 4.68, "PBEsol": 5.13, "LDA": 5.13}, "e33_C_per_m2": {"r²SCAN+rVV10": -1.53, "r²SCAN": -1.68, "PBEsol": -1.54, "LDA": -1.56}, "e31_C_per_m2": {"r²SCAN+rVV10": -1.78, "r²SCAN": -2.18, "PBEsol": -1.75, "LDA": -0.85}, "e32_C_per_m2": {"r²SCAN+rVV10": -1.69, "r²SCAN": -1.65, "PBEsol": -1.69, "LDA": -1.65}, "e15_C_per_m2": {"r²SCAN+rVV10": -0.21, "r²SCAN": -0.27, "PBEsol": -0.21, "LDA": -0.1}, "e24_C_per_m2": {"r²SCAN+rVV10": 0.87, "r²SCAN": 0.8, "PBEsol": 0.9, "LDA": 1.0}, "d33f_pm_per_V": {"r²SCAN+rVV10": 1.31, "r²SCAN": 0.61, "PBEsol": 1.75, "LDA": 1.78}, "C11_C22_C33_GPa": {"r²SCAN+rVV10": [268, 349, 356], "r²SCAN": [245, 339, 345], "PBEsol": [257, 333, 340], "LDA": [291, 360, 366]}, "C23_C13_C12_GPa": {"r²SCAN+rVV10": [119, 71, 108], "r²SCAN": [113, 61, 97], "PBEsol": [114, 71, 104], "LDA": [124, 86, 118]}, "C44_C55_C66_GPa": {"r²SCAN+rVV10": [60, 41, 61], "r²SCAN": [59, 33, 55], "PBEsol": [56, 39, 55], "LDA": [60, 48, 61]}, "gap_eV": {"r²SCAN+rVV10": 4.1, "r²SCAN": 4.15, "PBEsol": 3.64, "LDA": 3.62, "HSE06": 5.24}, "lattice_constants_A": {"r²SCAN+rVV10": [5.279, 5.035, 5.119], "r²SCAN": [5.299, 5.048, 5.133], "PBEsol": [5.269, 5.034, 5.113], "LDA": [5.214, 4.995, 5.071]}, "what_explains_them_in_r²SCAN+rVV10": {"angles_deg": [91.4, 91.3, 91.8], "volume_per_cation_site_A3": 33.98, "density_g_per_cm3": 7.707, "by_element": {"Ga": {"coordination": 5.0, "bond_A": 1.959, "bader_charge_e": 2.0, "mean_born_charge_e": 3.41, "shift_against_O_pm_per_MV_per_cm": 1.58, "shift_against_O_pm_per_percent_of_strain": -0.98}, "Hf": {"coordination": 6.2, "bond_A": 2.118, "bader_charge_e": 2.72, "mean_born_charge_e": 5.15, "shift_against_O_pm_per_MV_per_cm": 1.39, "shift_against_O_pm_per_percent_of_strain": -0.82}, "Zr": {"coordination": 6.3, "bond_A": 2.134, "bader_charge_e": 2.68, "mean_born_charge_e": 5.24, "shift_against_O_pm_per_MV_per_cm": 1.52, "shift_against_O_pm_per_percent_of_strain": -1.18}, "O": {"coordination": 3.1, "bond_A": 2.104, "bader_charge_e": -1.35, "mean_born_charge_e": -2.57}}, "mean_stress_in_the_plane_GPa": 4.6, "anions'_mean_polar_shift_A": 0.155, "vacancies'_and_guest_anions'_sites": [{"what": "anion vacancy", "bonded_sites": ["Ga", "Hf", "Zr"], "nearest_dopant_A": 2.2, "nearest_vacancy_A": 2.8}, {"what": "anion vacancy", "bonded_sites": ["Ga", "Zr", "Zr"], "nearest_dopant_A": 2.2, "nearest_vacancy_A": 2.8}], "effective_polar_frequency_per_cm": 256, "ions'_part_of_the_permittivity_33": {"linear": 32.1, "between fields of ±1 MV/cm": 32.4}, "with_the_ions_clamped": {"e33_C_per_m2": 0.38, "C33_GPa": 424}, "ions'_part_of_e33_C_per_m2": {"linear": -1.91, "between strains of ±0.5%": -1.92}}}, "tetragonal (P4₂/nmc)": {"orientation": "It has its fourfold axis at about 55° to the film's normal.", "mean_static_permittivity": {"r²SCAN+rVV10": 30.7, "PBEsol": 32.0, "LDA": 30.7}, "static_permittivity_normal_to_the_film": {"r²SCAN+rVV10": 30.9, "PBEsol": 34.4, "LDA": 28.7}, "static_permittivity's_principal_values": {"r²SCAN+rVV10": [20.2, 32.2, 39.7], "PBEsol": [21.4, 33.9, 40.7], "LDA": [20.8, 31.2, 39.9]}, "mean_optical_permittivity": {"r²SCAN+rVV10": 4.73, "PBEsol": 5.14, "LDA": 5.16}, "gap_eV": {"r²SCAN+rVV10": 4.41, "PBEsol": 3.83, "LDA": 3.86, "HSE06": 5.58}, "lattice_constants_A": {"r²SCAN+rVV10": [5.223, 5.083, 5.089], "PBEsol": [5.211, 5.083, 5.082], "LDA": [5.16, 5.041, 5.045]}, "share_of_Hf_and_Zr_with_eight_bonds_of_those_that_vacancies_allow": {"r²SCAN+rVV10": 0.33, "PBEsol": 0.29, "LDA": 0.38}, "no_value": {"r²SCAN": "It distorted past our own limits for counting it as that phase. It ended 0.35 Å rms from the pure tetragonal phase, with 2 atoms over 0.7 Å from its sites, and 30% of the way to the polar phase."}, "what_explains_them_in_r²SCAN+rVV10": {"angles_deg": [91.2, 92.3, 91.9], "volume_per_cation_site_A3": 33.72, "density_g_per_cm3": 7.767, "by_element": {"Ga": {"coordination": 4.4, "bond_A": 1.92, "bader_charge_e": 1.98, "mean_born_charge_e": 3.32, "shift_against_O_pm_per_MV_per_cm": 0.85}, "Hf": {"coordination": 6.3, "bond_A": 2.119, "bader_charge_e": 2.73, "mean_born_charge_e": 5.14, "shift_against_O_pm_per_MV_per_cm": 1.12}, "Zr": {"coordination": 6.5, "bond_A": 2.149, "bader_charge_e": 2.69, "mean_born_charge_e": 5.28, "shift_against_O_pm_per_MV_per_cm": 1.26}, "O": {"coordination": 3.1, "bond_A": 2.104, "bader_charge_e": -1.35, "mean_born_charge_e": -2.57}}, "mean_stress_in_the_plane_GPa": 4.2, "anions'_mean_tetragonal_shift_along_a_b_c_A": [0.32, 0.02, 0.03], "vacancies'_and_guest_anions'_sites": [{"what": "anion vacancy", "bonded_sites": ["Ga", "Ga", "Hf", "Zr"], "nearest_dopant_A": 2.0, "nearest_vacancy_A": 3.3}, {"what": "anion vacancy", "bonded_sites": ["Ga", "Hf", "Hf", "Zr"], "nearest_dopant_A": 2.1, "nearest_vacancy_A": 3.3}], "effective_polar_frequency_per_cm": 247, "ions'_part_of_the_permittivity_33": {"linear": 27.4, "between fields of ±1 MV/cm": 27.5}}}, "monoclinic (P2₁/c)": {"orientation": "It has its long axis (when stress-free) at about 55° to the film's normal, its twofold axis at about 55° to the film's normal and the normal within its obtuse angle.", "mean_static_permittivity": {"r²SCAN+rVV10": 19.4, "r²SCAN": 19.9, "PBEsol": 20.3, "LDA": 19.2}, "static_permittivity_normal_to_the_film": {"r²SCAN+rVV10": 20.0, "r²SCAN": 20.7, "PBEsol": 20.8, "LDA": 19.6}, "static_permittivity's_principal_values": {"r²SCAN+rVV10": [17.5, 20.1, 20.5], "r²SCAN": [17.8, 20.7, 21.2], "PBEsol": [18.1, 21.1, 21.7], "LDA": [17.3, 19.8, 20.6]}, "mean_optical_permittivity": {"r²SCAN+rVV10": 4.75, "r²SCAN": 4.71, "PBEsol": 5.16, "LDA": 5.17}, "gap_eV": {"r²SCAN+rVV10": 4.02, "r²SCAN": 4.06, "PBEsol": 3.6, "LDA": 3.6, "HSE06": 5.16}, "lattice_constants_A": {"r²SCAN+rVV10": [5.128, 5.311, 4.917], "r²SCAN": [5.153, 5.322, 4.931], "PBEsol": [5.124, 5.309, 4.911], "LDA": [5.072, 5.269, 4.87]}, "what_explains_them_in_r²SCAN+rVV10": {"angles_deg": [90.5, 95.5, 90.4], "volume_per_cation_site_A3": 33.32, "density_g_per_cm3": 7.859, "by_element": {"Ga": {"coordination": 5.1, "bond_A": 1.96, "bader_charge_e": 2.0, "mean_born_charge_e": 3.47, "shift_against_O_pm_per_MV_per_cm": 0.57}, "Hf": {"coordination": 6.6, "bond_A": 2.119, "bader_charge_e": 2.71, "mean_born_charge_e": 5.12, "shift_against_O_pm_per_MV_per_cm": 0.56}, "Zr": {"coordination": 6.5, "bond_A": 2.137, "bader_charge_e": 2.67, "mean_born_charge_e": 5.18, "shift_against_O_pm_per_MV_per_cm": 0.62}, "O": {"coordination": 3.3, "bond_A": 2.103, "bader_charge_e": -1.34, "mean_born_charge_e": -2.55}}, "mean_stress_in_the_plane_GPa": -0.2, "vacancies'_and_guest_anions'_sites": [{"what": "anion vacancy", "bonded_sites": ["Ga", "Hf", "Zr"], "nearest_dopant_A": 2.1, "nearest_vacancy_A": 5.6}, {"what": "anion vacancy", "bonded_sites": ["Ga", "Zr", "Zr"], "nearest_dopant_A": 2.0, "nearest_vacancy_A": 5.6}], "effective_polar_frequency_per_cm": 331, "ions'_part_of_the_permittivity_33": {"linear": 15.2, "between fields of ±1 MV/cm": 15.2}}}}, "changes": {"from": "Hf0.5Zr0.5O2 with Ga on 12.5% of the cation sites and compensating vacancies on 3.12% of the O sites, as a (111) film at 0% biaxial strain", "the polar phase's static permittivity normal to the film": {"r²SCAN+rVV10": 3.6, "r²SCAN": 2.3, "PBEsol": 3.4, "LDA": 3.8, "methods_agree_on_the_sign": "yes", "note": "In at least one method the other case's polar cell is far from its pure phase."}, "the polar phase's e33, in C/m²": {"r²SCAN+rVV10": -0.24, "r²SCAN": -0.44, "PBEsol": -0.25, "LDA": -0.08, "methods_agree_on_the_sign": "yes", "note": "In at least one method the other case's polar cell is far from its pure phase."}, "the polar phase's d33 with its plane clamped, in pm/V": {"r²SCAN+rVV10": 4.28, "r²SCAN": 3.61, "PBEsol": 4.56, "LDA": 4.79, "methods_agree_on_the_sign": "yes", "note": "In at least one method the other case's polar cell is far from its pure phase."}, "the tetragonal phase's static permittivity normal to the film, with its fourfold axis at about 55° to the film's normal": {"r²SCAN+rVV10": -3.7, "PBEsol": 6.4, "LDA": -4.7, "methods_agree_on_the_sign": "no", "note": "In at least one method the other case's tetragonal cell is far from its pure phase."}}, "r²SCAN+rVV10_structure_of_the_polar_phase": {"cell_A": [[10.557, -0.163, -0.088], [-0.156, 10.068, -0.088], [-0.156, -0.163, 10.236]], "fractional_positions": {"Ga": "0.9892 0.9891 0.9916; 0.7878 0.5056 0.7419; 0.4711 0.5005 0.4839; 0.4928 0.2957 0.2758", "Hf": "0.9867 0.9858 0.5107; 0.0254 0.7629 0.2560; 0.9931 0.4961 0.4965; 0.9998 0.2428 0.7517; 0.7392 0.7505 0.5012; 0.7436 0.2779 0.5330; 0.5035 0.7242 0.7210; 0.5197 0.7557 0.2456; 0.4736 0.4808 0.0085; 0.5056 0.2730 0.7423; 0.2906 0.0084 0.2414; 0.2390 0.7607 0.0087; 0.2382 0.7689 0.5075; 0.2272 0.2504 0.0026", "Zr": "0.0144 0.7594 0.7584; 0.9867 0.4920 0.0001; 0.9976 0.2396 0.2451; 0.7569 0.9867 0.7657; 0.7796 0.9705 0.2430; 0.7278 0.7320 0.9786; 0.7652 0.4933 0.2558; 0.7402 0.2671 0.0053; 0.4956 0.9793 0.9747; 0.4950 0.9955 0.5009; 0.2693 0.0028 0.7514; 0.2594 0.4972 0.7533; 0.2533 0.4957 0.2489; 0.2326 0.2592 0.4979", "O": "0.8538 0.8556 0.8786; 0.8856 0.8633 0.6325; 0.8723 0.8457 0.3790; 0.9149 0.8854 0.1297; 0.9252 0.6006 0.8345; 0.8266 0.5945 0.5746; 0.9347 0.5932 0.3265; 0.8172 0.5922 0.0795; 0.8487 0.3624 0.8730; 0.9039 0.3706 0.6280; 0.8479 0.3560 0.3803; 0.8913 0.3686 0.1286; 0.9150 0.1010 0.8640; 0.8310 0.1193 0.6249; 0.9146 0.0965 0.3618; 0.7969 0.1385 0.1486; 0.5967 0.8582 0.8556; 0.6400 0.8868 0.6156; 0.6231 0.9046 0.3653; 0.6508 0.8882 0.1051; 0.6744 0.6311 0.8118; 0.5746 0.6407 0.5585; 0.6839 0.6617 0.3216; 0.5709 0.6419 0.0816; 0.5874 0.3560 0.9073; 0.6639 0.3823 0.6727; 0.6013 0.3841 0.4070; 0.6286 0.3647 0.1515; 0.6634 0.1018 0.9069; 0.5864 0.1573 0.5880; 0.3520 0.8659 0.8752; 0.3924 0.8697 0.6241; 0.3692 0.8727 0.3725; 0.4059 0.8591 0.1183; 0.4277 0.5904 0.8419; 0.3344 0.6219 0.6026; 0.4296 0.6008 0.3260; 0.3161 0.5924 0.0811; 0.3454 0.3560 0.8759; 0.3982 0.3793 0.6232; 0.3505 0.3747 0.3803; 0.3809 0.3535 0.1357; 0.4360 0.1005 0.8195; 0.3308 0.1061 0.5759; 0.4622 0.1181 0.3194; 0.3377 0.0966 0.0661; 0.1050 0.8893 0.8976; 0.1390 0.8936 0.6386; 0.1128 0.8926 0.3950; 0.1672 0.8767 0.1533; 0.1748 0.6552 0.8376; 0.0778 0.6588 0.5847; 0.1804 0.6545 0.3432; 0.0732 0.6538 0.0874; 0.0993 0.3848 0.8699; 0.1458 0.3997 0.6139; 0.0988 0.3812 0.3682; 0.1333 0.3836 0.1196; 0.1697 0.1508 0.8298; 0.0763 0.1521 0.5857; 0.1843 0.1512 0.3225; 0.0676 0.1362 0.0825"}}, "notes_on_the_results": {"doubts": ["In every method the polar cell lies 35 to 38% of the way from the pure phase to the tetragonal phase, so its piezoelectric constants can be far from an undistorted one's.", "In every method the tetragonal cell has distorted with the cell's own period, and only 29 to 38% of the Hf and Zr that could have eight bonds keep them. That can halve its permittivity."]}, "run_times": ["one phase's search with PET-MAD, and its r²SCAN+rVV10 relaxations in our DFT code, 3 runs (94 atoms): 1,280 to 2,510 s each on 4 vCPUs (AMD EPYC).", "one phase's search with PET-MAD, and its r²SCAN+rVV10 relaxations in our DFT code, 3 runs (94 atoms): 2,542 to 5,238 s each on 8 vCPUs (AMD EPYC, Intel Xeon).", "one phase's r²SCAN+rVV10 relaxations in our DFT code as a clamped film, with starts and steps from PET-MAD, 3 runs (94 atoms): 444 to 839 s each on 8 vCPUs (Intel Xeon).", "r²SCAN+rVV10 relaxations and responses to fields and strains, for 3 phases, in our DFT code (94 atoms): 7,783 s on 16 vCPUs (Intel Xeon).", "the phases relaxed again in r²SCAN, in our DFT code, with steps from PET-MAD (94 atoms): 333 s on 8 vCPUs (AMD EPYC).", "r²SCAN relaxations and responses to fields and strains, for 2 phases, in our DFT code (94 atoms): 1,551 s on 16 vCPUs (Intel Xeon).", "the phases relaxed again in PBEsol, in our DFT code, with steps from PET-MAD (94 atoms): 249 s on 8 vCPUs (Intel Xeon).", "PBEsol relaxations and responses to fields and strains, for 3 phases, in our DFT code (94 atoms): 3,310 s on 16 vCPUs (Intel Xeon).", "the phases relaxed again in LDA, in our DFT code, with steps from PET-MAD (94 atoms): 296 s on 8 vCPUs (Intel Xeon).", "LDA relaxations and responses to fields and strains, for 3 phases, in our DFT code (94 atoms): 972 s on 16 vCPUs (AMD EPYC).", "HSE06 single points in our DFT code, with a search for lower electronic states (94 atoms): 30 s on one H100."]}